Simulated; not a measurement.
{"formula": "SrCu2GeSe4", "space_group": "I222", "property": "relaxed structure and formation energy", "method": {"name": "r²SCAN", "program": "dft", "known_error": "On compounds other than oxides and halides in our tests, it missed measured formation enthalpies by 0.06 eV per atom and volumes by 1.6% on average. Its competing phases and elements may have used any of our builds. Put on one zero, their energies agreed within 0.13 meV per atom in nine of ten, but about one magnetic run in fifty ended in another state."}, "notes": ["A learned potential took the relaxation's first steps, and DFT finished it. No distortion of lower symmetry was looked for, except any that an order of spins or orbitals brings, so the crystal may be unstable against one.", "The hull is built from a list of measured and predicted phases of these elements, in the same method. Most of those were relaxed by a learned potential and then loosely by DFT, which in a few left the potential's cell as it was.", "In our tests the cohesive energies of 22 transition metals missed by 0.4 eV per atom on average, and a compound carries its elements' errors in proportion.", "r²SCAN puts Cu's and Ag's filled d levels too high, so such a compound's gap is typically 0.6 to 1.1 eV too narrow, and can close."], "caution": "Some of these results are doubtful; see the notes after them.", "values": {"formation_energy_eV_per_atom": -0.767, "energy_above_hull_meV_per_atom": 58, "cohesive_energy_eV_per_atom": 3.71, "band_gap_eV": 0.1, "gap_is_direct": true, "least_direct_gap_eV": 0.1, "density_g_per_cm3": 5.18, "volume_Å3_per_atom": 24.18, "magnetic_order": "none", "dimensions_of_bonding": 3, "is_polar": false, "nearest_neighbours_Å": {"Cu–Se": 2.32, "Ge–Se": 2.38, "Sr–Se": 3.28}, "neighbours": {"Sr": "8 Se (4 at 3.28 and 4 at 3.29 Å)", "Cu": "4 Se (2 at 2.32 and 2 at 3.01 Å, the nearest two 177° apart) and 1 Cu at 2.63 Å [CuSe₄, with angles of 85, 93, 128 and 177°; 2 more Se at 3.55 Å]", "Ge": "4 Se at 2.38 Å [GeSe₄ tetrahedron]", "Se": "2 Cu at 2.32 and 3.01 Å, 1 Ge at 2.38 Å and 2 Sr at 3.28 and 3.29 Å"}, "shortest_distances_of_other_pairs_Å": {"Cu–Ge": 3.54, "Sr–Cu": 3.89}, "lowest_mixture_of_other_formulas": [{"formula": "Cu5Ge2Se7", "space_group": "C2", "share_of_atoms": 0.7, "formation_energy_eV_per_atom": -0.311, "structure_is_by_analogy": true}, {"formula": "SrSe", "space_group": "Fm-3m", "share_of_atoms": 0.217, "formation_energy_eV_per_atom": -2.376, "structure_is_from": "the Materials Project"}, {"formula": "Sr2Ge2Se5", "space_group": "P2_1/c", "share_of_atoms": 0.075, "formation_energy_eV_per_atom": -1.241, "structure_is_from": "the Materials Project"}, {"formula": "Ge", "share_of_atoms": 0.008}], "energy_above_that_mixture_meV_per_atom": 58}, "measured": ["Measured on Cu2SrGeSe4 (orthorhombic, Ama2): density 5.279 g/cm³ (single crystal, from X-ray cell)."], "structure": {"cell": {"a": 6.567, "b": 7.32, "c": 8.049}, "sites": [["Sr", "2a", 0, 0, 0], ["Cu", "4j", 0, 0.5, 0.1637], ["Ge", "2c", 0, 0, 0.5], ["Se", "8k", 0.2125, 0.1836, 0.6707]], "relaxed_in": "r²SCAN", "before_relaxation": {"source": "a calculated one from the Alexandria database", "space_group": "I222", "cell": {"a": 6.609, "b": 7.385, "c": 8.128}, "sites": [["Sr", "2a", 0, 0, 0], ["Cu", "4j", 0, 0.5, 0.1642], ["Ge", "2c", 0, 0, 0.5], ["Se", "8k", 0.2129, 0.1844, 0.6724]]}}, "notes_on_the_results": {"notes": ["With a gap as narrow as this crystal's, r²SCAN can put the wrong valley lowest, as it does in Ge.", "Through its 8 Se, Sr shares edges with 8 Cu and 2 Ge, and corners with 8 Sr and 4 Ge. Through its 4 Se, Cu shares edges with 4 Sr, and corners with 4 Cu (Cu–Se–Cu 146°) and 4 Ge. Through its 4 Se, Ge shares edges with 2 Sr, and corners with 4 Sr and 8 Cu.", "The formation energy is relative to fcc Sr (ferromagnetic in r²SCAN, unlike the real metal; the moments lower that metal by about 8 meV per Sr atom), fcc Cu, diamond Ge and trigonal Se.", "Another structure of this formula, one from the Materials Project in space group Ama2, lies 47 meV per atom below the crystal. That structure has a formation energy of −0.814 eV per atom and 23.9 Å³ per atom, and is listed with 16 atoms in its primitive cell. On its own mesh of k-points, that structure's gap is 0.9 eV in r²SCAN (a full calculation, which looks between those k-points, may find it up to 1 eV narrower, or closed). The Materials Project or the COD lists a sample in that space group.", "No lower state came from starting with parallel spins.", "The band gap is direct, at the zone-boundary point k = (0, 0, 1). Here k is in the reciprocal axes of the conventional cell."]}, "run_times": {"relaxation_and_ground_state": ["The learned potential PET-MAD, first guess at the structure, which DFT may not use (8 atoms): 10 s on 4 vCPUs (Intel Xeon).", "r²SCAN single point, 5 runs (8 atoms): from 13 s (192 k-points, light settings) to 39 s (500 k-points) on 4 vCPUs (AMD EPYC), summing to 1.9 min.", "r²SCAN relaxation (8 atoms, 6×6×6 k-mesh, 6 steps): 12 s on 16 vCPUs (AMD EPYC).", "r²SCAN single point with band energies (8 atoms, 6×6×6 k-mesh, bands at 188 k-points): 23 s on 16 vCPUs (AMD EPYC).", "r²SCAN single point with band energies (8 atoms, 6×6×6 k-mesh, bands at 4 k-points): 24 s on 4 vCPUs (AMD EPYC).", "Together these used 19 vCPU-minutes."]}}